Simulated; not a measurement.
{"material": "amorphous Al₇₂Hf₁₂Zr₉Y₇ oxide", "family": "amorphous high-κ oxides", "design": {"base": "Al", "second": "Hf", "second_percent": 12, "third": "Y", "third_percent": 7, "fourth": "Zr", "fourth_percent": 9, "nitrogen": 0}, "nominal_atomic_percent": {"Al": 27.64, "Hf": 4.61, "O": 61.61, "Y": 2.69, "Zr": 3.45}, "method": "One cell of this glass, which learned potentials quenched from the melt and DFT then relaxed. One cell's values scatter about the glass's. Springs kept the hot anions from pairing. So fast a quench leaves more disorder than a real glass has, and the composition may really crystallise or unmix. VASP then calculated the cells in r²SCAN+rVV10 at one k-point, without spin. A learned potential proposes how the ions follow a strain or a field, and directions in which it slides are pinned. That can leave one cell's modulus a fifth too high. The moduli are Voigt's averages, an upper bound. Neighbours are counted within 1.32 times the cation's usual distance to its three nearest anions, and their means are over the cations. The mean bond length averages each kind of bond's median. The formation energy is from the elements' crystals and molecules, with no correction. The electrons' responses are plain r²SCAN's. The spectrum is of independent electrons on a finer mesh, with the empty bands raised by HSE06's shift. Tauc's line is fitted where α is 30,000 to 200,000 per cm, and no gap is given where it ends well below the cells' lowest transitions. The index is at 633 nm, from ε∞ in a finite field, with that spectrum's dispersion.", "check_against_measurements": {"summary": "Against measurements on dense films and bulk glasses of oxides and oxynitrides, this method's mean error, and its root-mean-square error in a change, were: density 1% low and 5% (45 cases); Young's modulus 18% low and 21% (29 cases); index 1% high and 3% (34 cases); dielectric constant κ 3% low and 37% (76 cases); Tauc gap 13% low and 23% (31 cases, and 1 with no value). Over amorphous materials of all sorts, they were 1% high and 2% for 50 bond lengths, and 1% high and 13% for 53 coordination numbers. No formation energy or thermal conductivity was compared.", "properties": {"density": {"bar": "met", "least_change_taken_as_resolved": "12%"}, "Young's modulus": {"bar": "missed, with an error in a change of 21% (23% among films), against a bar of 11% and 64% for predicting no change", "least_change_taken_as_resolved": "26%"}, "refractive index": {"bar": "missed, with an error in a change of 4.1% among films, against a bar of 3.5% and 19% for predicting no change", "least_change_taken_as_resolved": "7%"}, "dielectric constant κ": {"bar": "missed, with an error in a change of 37% (45% among films), against a bar of 15% and 90% for predicting no change", "least_change_taken_as_resolved": "57%"}, "Tauc gap": {"bar": "missed, with an error in a change of 23%, against a bar of 9% and 39% for predicting no change", "least_change_taken_as_resolved": "26%"}, "mean bond length": {"bar": "missed, with an error in a change of 2.7% among films, against a bar of 2% and 22% for predicting no change", "least_change_taken_as_resolved": "4%"}, "mean coordination number": {"bar": "missed, with an error in a change of 13% (15% among films), against a bar of 10% and 69% for predicting no change", "least_change_taken_as_resolved": "17%"}}}, "atoms_in_the_cell": {"Al": 27, "Hf": 4, "O": 61, "Y": 3, "Zr": 4}, "density_g_per_cm3": 4.533, "youngs_modulus_gpa": 137.956, "mean_coordination": 5.079, "mean_bond_length_angstrom": 1.946, "formation_energy_ev_per_atom": -3.384, "static_dielectric_constant": 12.712, "refractive_index": 1.827, "tauc_gap_ev": 5.815, "bulk_modulus_gpa": 94.712, "shear_modulus_gpa": 54.865, "electronic_dielectric_constant": 3.27, "hse06_gap_between_levels_at_gamma_ev": 5.601, "failures": [], "structure_from_the_learned_potential": {"cubic_cell_side_angstrom": 10.375, "positions_angstrom": {"Al": [[4.821, 8.512, 0.849], [6.583, 7.43, 3.137], [1.768, 8.122, 6.938], [5.707, 5.791, 0.1], [5.705, 0.94, 0.737], [7.591, 4.806, 4.343], [8.159, 7.506, 5.894], [1.087, 2.346, 2.547], [2.654, 6.792, 2.253], [7.451, 5.176, 7.838], [4.347, 0.975, 6.39], [3.149, 1.606, 0.848], [6.467, 7.801, 8.501], [3.778, 9.65, 8.762], [0.152, 8.521, 9.433], [4.54, 5.221, 3.498], [4.079, 6.168, 7.969], [8.086, 8.728, 0.716], [9.699, 4.372, 2.831], [0.715, 0.343, 7.905], [10.208, 7.092, 1.71], [1.756, 9.441, 1.643], [5.307, 2.987, 9.254], [9.488, 2.625, 8.52], [6.68, 3.619, 1.935], [8.72, 1.544, 1.123], [0.61, 7.419, 4.352]], "Hf": [[2.457, 3.041, 7.863], [2.483, 4.65, 0.35], [8.76, 9.586, 3.524], [0.124, 5.502, 7.606]], "O": [[7.262, 9.003, 9.591], [8.697, 1.91, 7.078], [4.884, 10.02, 7.414], [0.354, 0.589, 6.219], [4.99, 6.865, 3.901], [7.14, 8.615, 6.912], [9.985, 6.163, 3.179], [4.589, 1.778, 1.857], [6.136, 1.457, 9.529], [3.8, 0.244, 10.263], [9.409, 8.291, 4.944], [1.245, 9.418, 0.033], [7.925, 0.903, 4.337], [0.934, 3.842, 6.598], [1.225, 2.375, 4.357], [9.161, 3.87, 4.499], [10.338, 0.376, 3.82], [8.031, 4.671, 2.329], [5.898, 9.753, 1.496], [1.454, 4.647, 9.018], [8.123, 7.925, 2.296], [5.895, 4.07, 0.452], [4.76, 8.288, 9.428], [9.751, 2.576, 2.093], [3.332, 7.442, 7.034], [8.785, 10.201, 1.482], [3.685, 4.304, 4.721], [8.652, 6.369, 7.129], [0.632, 8.436, 2.648], [2.181, 6.518, 3.885], [3.569, 3.009, 9.794], [5.796, 7.068, 1.375], [0.774, 7.368, 8.226], [2.665, 1.56, 6.35], [8.748, 1.728, 9.79], [1.393, 6.325, 1.049], [4.049, 5.758, 9.711], [3.533, 4.672, 7.213], [6.592, 9.028, 4.06], [1.579, 8.736, 5.295], [3.262, 8.386, 1.741], [7.063, 1.892, 1.742], [9.021, 4.309, 8.418], [7.071, 4.477, 6.024], [7.44, 6.559, 4.529], [1.881, 2.806, 1.026], [3.684, 5.343, 1.964], [6.975, 6.282, 9.338], [5.988, 4.168, 3.53], [1.113, 4.205, 2.855], [6.097, 4.081, 8.173], [5.511, 1.923, 5.417], [5.65, 6.636, 7.281], [9.478, 7.68, 0.198], [0.744, 6.26, 5.819], [0.818, 1.964, 8.588], [2.164, 9.654, 7.914], [2.086, 0.691, 2.304], [9.731, 9.754, 8.45], [4.485, 2.325, 7.654], [3.994, 10.238, 4.872]], "Y": [[5.753, 0.697, 3.609], [5.031, 8.257, 5.713], [7.611, 0.282, 8.201]], "Zr": [[1.683, 4.605, 4.769], [5.236, 3.744, 6.232], [1.848, 0.365, 4.816], [9.506, 1.889, 5.166]]}}, "structure_relaxed_by_dft": {"cubic_cell_side_angstrom": 10.377, "positions_angstrom": {"Al": [[4.819, 8.503, 0.848], [6.59, 7.427, 3.137], [1.761, 8.116, 6.93], [5.712, 5.787, 0.093], [5.699, 0.933, 0.739], [7.601, 4.807, 4.347], [8.164, 7.507, 5.89], [1.083, 2.336, 2.542], [2.642, 6.787, 2.248], [7.463, 5.172, 7.841], [4.349, 0.982, 6.401], [3.145, 1.601, 0.842], [6.467, 7.8, 8.493], [3.779, 9.648, 8.762], [0.15, 8.525, 9.44], [4.537, 5.214, 3.497], [4.073, 6.174, 7.976], [8.073, 8.726, 0.716], [9.708, 4.372, 2.822], [0.715, 0.344, 7.902], [10.182, 7.1, 1.721], [1.758, 9.44, 1.65], [5.313, 2.989, 9.26], [9.487, 2.626, 8.53], [6.682, 3.617, 1.935], [8.715, 1.538, 1.128], [0.61, 7.431, 4.357]], "Hf": [[2.46, 3.051, 7.866], [2.468, 4.64, 0.363], [8.763, 9.59, 3.52], [0.13, 5.508, 7.611]], "O": [[7.26, 9.002, 9.585], [8.704, 1.913, 7.083], [4.893, 10.026, 7.422], [0.358, 0.589, 6.218], [4.997, 6.855, 3.901], [7.148, 8.615, 6.906], [9.996, 6.158, 3.195], [4.584, 1.779, 1.856], [6.137, 1.456, 9.536], [3.802, 0.246, 10.259], [9.414, 8.293, 4.94], [1.24, 9.425, 0.041], [7.928, 0.906, 4.342], [0.941, 3.859, 6.596], [1.226, 2.388, 4.357], [9.177, 3.881, 4.5], [10.34, 0.391, 3.82], [8.035, 4.667, 2.335], [5.901, 9.742, 1.486], [1.45, 4.653, 9.023], [8.139, 7.908, 2.293], [5.903, 4.069, 0.449], [4.757, 8.283, 9.43], [9.745, 2.57, 2.1], [3.328, 7.442, 7.035], [8.775, 10.197, 1.485], [3.678, 4.295, 4.719], [8.657, 6.365, 7.12], [0.625, 8.439, 2.654], [2.177, 6.515, 3.883], [3.576, 3.021, 9.807], [5.802, 7.062, 1.374], [0.773, 7.375, 8.233], [2.664, 1.571, 6.354], [8.754, 1.726, 9.799], [1.375, 6.331, 1.051], [4.051, 5.745, 9.715], [3.538, 4.678, 7.218], [6.605, 9.032, 4.046], [1.583, 8.742, 5.289], [3.258, 8.377, 1.739], [7.061, 1.89, 1.745], [9.029, 4.312, 8.432], [7.08, 4.481, 6.03], [7.445, 6.562, 4.53], [1.857, 2.779, 1.003], [3.674, 5.338, 1.965], [6.978, 6.281, 9.332], [5.992, 4.166, 3.528], [1.127, 4.199, 2.825], [6.104, 4.08, 8.175], [5.521, 1.928, 5.435], [5.647, 6.64, 7.279], [9.474, 7.687, 0.198], [0.756, 6.285, 5.831], [0.814, 1.971, 8.574], [2.166, 9.659, 7.908], [2.09, 0.685, 2.313], [9.736, 9.753, 8.445], [4.48, 2.334, 7.665], [4.006, 10.252, 4.881]], "Y": [[5.76, 0.712, 3.622], [5.025, 8.259, 5.706], [7.603, 0.28, 8.19]], "Zr": [[1.676, 4.615, 4.76], [5.241, 3.752, 6.241], [1.86, 0.378, 4.824], [9.513, 1.891, 5.168]]}}, "run_times": ["melt and quench on the learned potential PET-MAD-S 1.6 (with VASP's single points, to correct its pressure), 6 runs (99 atoms): 2,781 to 7,304 s each on 4 vCPUs (AMD EPYC, Intel Xeon).", "r²SCAN+rVV10 relaxation in VASP, 6 runs (99 atoms): 201 to 516 s each on 16 vCPUs (AMD EPYC, Intel Xeon).", "r²SCAN response to a field in VASP, 4 runs (99 atoms): 895 to 1,602 s each on 16 vCPUs (AMD EPYC).", "r²SCAN+rVV10 force constants in VASP, 4 runs (99 atoms): 398 to 537 s each on 16 vCPUs (AMD EPYC, Intel Xeon).", "r²SCAN+rVV10 elastic constants in VASP, 5 runs (99 atoms): 406 to 761 s each on 16 vCPUs (AMD EPYC).", "HSE06 levels in VASP, 4 runs (99 atoms): 118 to 314 s each on 16 vCPUs (AMD EPYC, Intel Xeon).", "r²SCAN optical spectrum in VASP, 4 runs (99 atoms): 436 to 976 s each on 16 vCPUs (AMD EPYC, Intel Xeon).", "r²SCAN+rVV10 elastic constants in VASP, with no result: 739 s on 16 vCPUs (Intel Xeon)."]}